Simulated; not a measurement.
{"formula": "CaIr2Al10", "space_group": "Cmcm", "property": "optical response and colour of a metal", "method": {"name": "r²SCAN", "program": "dft", "known_error": "In our tests on 21 metals, its reflectance near 633 nm missed the measured one by 4 percentage points in the median, but by 19 to 28 in copper, TiN and AuAl₂, and in an earlier test by 38 in VN."}, "notes": ["The spectrum is that of independent particles, without local fields or spin–orbit coupling. The free electrons' damping isn't calculated, but taken as 0.1 eV. The transitions between bands are smeared by 0.1 eV, and their lifetimes, which would smooth peaks and dips, are left out.", "A reflectance is a flat surface's at normal incidence, and the colour is that of its mirror reflection in daylight. They and ε are means over polarisations. The film is free-standing and has that mean ε, and the sunlight is AM1.5G. The sphere is far smaller than the wavelength, and a value for a range is a mean over photon energy.", "The lowest plasmon is taken as the first energy at which ε₁ rises through zero with an ε₂ under 2, or under 5 if that zero is sharp. The strongest peak of energy loss can lie far higher. Over 8 eV ε₁ often grazes zero, so the plasmon can be many eV wide, and another zero could have counted. Its energy hasn't been tested against measurement."], "values": {"unscreened_plasma_energy_of_free_electrons_eV": 2.62, "least_unscreened_plasma_energy_over_polarisations_eV": 2.41, "polarisation_of_plasmon_and_onset": "along c", "lowest_plasmon_eV": 17.09, "interband_onset_eV": null, "reflectance_percent": {"450 nm": 63, "550 nm": 61, "633 nm": 60, "650 nm": 60}, "permittivity_at_633_nm": {"ε1": 8.4, "ε2": 36}, "interband_ε2": {"0.5 eV": 41, "0.75 eV": 33, "1 eV": 36, "1.25 eV": 35, "1.5 eV": 32, "2 eV": 36, "3 eV": 20, "5 eV": 8.9}, "colour_CIELAB": {"L*": 82, "a*": -1, "b*": -1, "C*": 1}, "sunlight_absorbed_by_an_opaque_piece_percent": 40, "daylight_through_a_10_nm_film_percent": 12, "width_of_hyperbolic_range_eV": 0.0, "absorption_of_a_small_sphere_in_water_um2_per_um3": {"400 to 700 nm": 9.3, "700 to 1350 nm": 3.2}, "mean_interband_ε2_from_800_to_2500_nm": 34}, "structure": {"cell": {"a": 9.055, "b": 10.251, "c": 9.076}, "sites": [["Ca", "4c", 0, 0.1265, 0.25], ["Ir", "8d", 0.25, 0.25, 0], ["Al", "8e", 0.2225, 0, 0], ["Al", "8f", 0, 0.1581, 0.6018], ["Al", "8f", 0, 0.3789, 0.0531], ["Al", "8g", 0.1479, 0.6279, 0.25], ["Al", "8g", 0.2235, 0.3661, 0.25]], "relaxed_in": "r²SCAN", "starting_structure": "a calculated one from the Alexandria database"}, "ground_state": {"method": "r²SCAN", "program": "dft", "energy_above_hull_meV_per_atom": 0, "magnetic_order": "none"}, "notes_on_the_results": {"notes": ["The free electrons' plasma energy is 2.62 eV (2.6 along a, 2.4 along b and 2.8 along c). The plasmon is given for light polarised along c, where the crystal conducts best. That polarisation's ε₁ first rises through zero at 0.60 eV, but with an ε₂ of 33 that is too damped to count as a plasmon. The lowest zero that is sharp, or has little loss, is the plasmon at 17.09 eV.", "For light polarised along c, the ε₂ of the transitions between bands is already over 1 at 0.3 eV, the lowest energy that is looked at, so no onset is given. A clear window, in which it stays under 1 just above the plasmon, is looked for only where the plasmon lies under 5 eV.", "At 633 nm, depending on the polarisation, it reflects 60% along a, 58% along b and 62% along c, a contrast of 4 points.", "The absorption of a small sphere of it in water has no strong, clear peak between 0.5 and 5 eV, but rises to 60 μm² per μm³ by 5 eV. The sphere's plasmon needs ε₁ near −3.5 and a small ε₂.", "From 0.42 eV to 0.60 eV, ε₁ is negative for one polarisation and positive for another, and that is the widest of several such stretches. But to count as hyperbolic it has to be larger in size than ε₂ in both, and no such range is 0.05 eV wide. Within that stretch it comes nearest at 0.50 eV, where ε is 11 + 41i along a, 2.1 + 48i along b and −13 + 49i along c."]}, "run_times": {"this_property": ["r²SCAN single point with independent-particle optics (26 atoms, 150 k-points, 75-point k-mesh for the optics, 232 bands, k·p interpolation between the k-points): 77 s on 16 vCPUs (AMD EPYC)."]}}